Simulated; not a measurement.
{"formula": "NaCeNiS3", "space_group": "Cmcm", "property": "band gap", "method": {"name": "HSE06, without phonons or spin–orbit coupling", "program": "dft", "known_error": "In our tests HSE06 left no gap in two magnets that are measured to have one of about 1 eV or more."}, "notes": ["The calculation keeps the crystal's symmetry, so it could miss a gap that needs orbitals or charges to order, or atoms to pair.", "The remaining notes are on the crystal's structure and ground state.", "r²SCAN leaves the 4f electron of trivalent Ce at the Fermi level, which can make an insulator a metal. A partly filled 4f shell has several states in r²SCAN, and a calculation can end in one that is up to 0.1 eV per atom above the lowest.", "Without a U, r²SCAN can turn an insulating sulfide or selenide with moments into a metal, as r²SCAN did GaV₄S₈ in our tests, though most such metals had no gap in HSE06 either.", "r²SCAN can give a metal moments that are too large, or that the real one lacks, and can choose the wrong order."], "caution": "The crystal's structure or ground state is in some doubt; see the notes after the results.", "structure": {"cell": {"a": 3.981, "b": 12.463, "c": 10.58}, "sites": [["Na", "4c", 0, 0.2461, 0.25], ["Ce", "4a", 0, 0, 0], ["Ni", "4c", 0, 0.519, 0.25], ["S", "4c", 0, 0.9277, 0.25], ["S", "8f", 0, 0.3666, 0.5834]], "relaxed_in": "r²SCAN", "starting_structure": "a calculated one from the Alexandria database"}, "values": {"band_gap_eV": 0.0}, "ground_state": {"method": "r²SCAN", "program": "dft", "energy_above_hull_meV_per_atom": 84, "band_gap_eV": 0.0, "magnetic_order": "antiferromagnetic", "kind_of_order_is_decided_in_this_method": false}, "notes_on_the_results": {"notes": ["The remaining notes are on the crystal's structure and ground state.", "The magnetic order is undecided, since the lowest states are too close to rank with confidence."]}, "run_times": {"this_property": ["HSE06 single point with band energies, 2 runs (24 atoms, 32 k-points, bands at 8 k-points, spin-polarised): 16 to 55 min each on 32 vCPUs (Intel Xeon).", "PBEsol+U single point, 2 runs (24 atoms, 6 k-points, spin-polarised): 52 to 79 s each on 4 vCPUs (Intel Xeon).", "PBEsol+U search for the lowest filling of the orbitals (24 atoms, 6 k-points, spin-polarised, light settings): 2.8 min on 4 vCPUs (Intel Xeon).", "Together these used 38 vCPU-hours."]}}